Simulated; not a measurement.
{"formula": "BaPt6Al12", "space_group": "R-3m", "property": "electric field gradients and quadrupole couplings", "method": {"name": "r²SCAN", "program": "dft", "known_error": "These runs use's own PAW data, which differ from the ground state's."}, "notes": ["The gradients are for atoms at rest. Vzz is the tensor's principal value of largest size. A coupling is the size of eQVzz/h, for the isotope's tabulated quadrupole moment Q (Stone, IAEA, INDC(NDS)-0833, 2021). A site's number counts its element's sites in the structure's order.", "Spin–orbit coupling is left out, which can move the gradients at and beside Pt. In our tests it moved some heavy elements' by next to nothing, and Bi's in Bi₂Se₃ by over half.", "We haven't compared a gradient at Pt with measurement, so the known error doesn't cover it."], "caution": "Some of these results are doubtful; see the notes after them.", "structure": {"cell": {"a": 11.489, "c": 8.677}, "sites": [["Ba", "3a", 0, 0, 0], ["Pt", "18h", 0.1417, 0.8583, 0.5875], ["Al", "18g", 0.3818, 0, 0.5], ["Al", "18h", 0.0877, 0.9123, 0.325]], "relaxed_in": "r²SCAN", "starting_structure": "a calculated one from the Alexandria database"}, "values": {"sites": {"Ba": {"Vzz_1e21_V_per_m2": 4.73, "asymmetry": 0.0, "isotope": "137Ba", "quadrupole_coupling_size_MHz": 27.0, "highest_NQR_line_MHz": 13.5}, "Pt": {"Vzz_1e21_V_per_m2": -7.35, "asymmetry": 0.29, "Vzz_axis": "at 39° to its shortest bond (to Al)"}, "Al1": {"Vzz_1e21_V_per_m2": 1.93, "asymmetry": 0.62, "isotope": "27Al", "quadrupole_coupling_size_MHz": 6.84, "highest_NQR_line_MHz": 1.93}, "Al2": {"Vzz_1e21_V_per_m2": 2.11, "asymmetry": 0.87, "isotope": "27Al", "quadrupole_coupling_size_MHz": 7.47, "highest_NQR_line_MHz": 2.02}}}, "ground_state": {"method": "r²SCAN", "program": "dft", "energy_above_hull_meV_per_atom": 59, "magnetic_order": "none"}, "notes_on_the_results": {"notes": ["By Löwdin's projections in the DFT code, Pt's d orbitals hold 9.02 electrons, and dxy + dx²−y² − (dxz + dyz)/2 − dz² is +0.03, with z along the axis of Vzz. These counts move charge from anions to cations, so they compare only between sites with like neighbours, and to about 0.03 electron. A positive imbalance makes Vzz more positive, but uneven p orbitals, which aren't counted, often outweigh it.", "The gradient at Pt is what is left of large parts that cancel.", "At Ba, Al1 and Al2, a coarser mesh of k-points may change the gradient by up to a quarter, or by 0.04 × 10²¹ V/m² where it is small.", "Where the asymmetry is near 1, Vzz's sign and axis say little."]}, "run_times": {"this_property": ["r²SCAN single point with electric field gradients (19 atoms, 9×9×9 k-mesh): 63 s on 4 vCPUs (Intel Xeon).", "r²SCAN single point with electric field gradients on a coarser k-mesh as a check (19 atoms, 7×7×7 k-mesh): 50 s on 4 vCPUs (Intel Xeon).", "r²SCAN single point (19 atoms, 7×7×7 k-mesh): 12 s on 16 vCPUs (AMD EPYC).", "Together these used 11 vCPU-minutes."]}}